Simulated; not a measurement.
{"title": "H• breaking the Si–Si back bond of (*Ge)(*Si)SiCl₂, on Si₀.₅Ge₀.₅(100)-(2×1), with one Cl on each dimer atom (after 1 Cl₂)", "sort": "a radical's attack on a back bond", "process": "chemical etching, by neutral molecules or atoms in a vacuum, with no ions, light or solvent", "equation": "(*Ge)(*Si)SiCl₂ + H(g) → (*Ge)SiHCl₂ + *Si•", "notation": "A star marks an atom that is bound to the rest of the solid, a dot a dangling bond, and (g) one molecule or atom in the gas.", "surface": "Si₀.₅Ge₀.₅(100)-(2×1), with one Cl on each dimer atom. The surface had already been through (*Ge)(*GeCl)(*Si)SiCl + Cl₂(g) → (*Ge)(*Si)SiCl₂ + *GeCl₂. Each earlier step gave the lowest such product that a search found, whatever its barrier.", "molecules": ["H, hydrogen atom"], "series": [{"series": "A radical breaks one of a surface atom's bonds (the surface: Si₀.₅Ge₀.₅(100)-(2×1), with one Cl on each dimer atom; the site: 1; the bond: to *Si (a back bond); the atom's end groups: Cl₂; the atom's bonds to the solid: 2; the atom that the radical attacks: the reacting one; the earlier steps: 1 × Cl₂)", "what_changes": "the etchant", "here": "H"}, {"series": "A radical breaks one of a surface atom's bonds (the etchant: H; the surface: Si₀.₅Ge₀.₅(100)-(2×1), with one Cl on each dimer atom; the site: 1; the atom's end groups: Cl₂; the atom's bonds to the solid: 2; the atom that the radical attacks: the reacting one; the earlier steps: 1 × Cl₂; the kind of bond: one to the solid)", "what_changes": "the bond", "here": "to *Si (a back bond)"}, {"series": "A radical breaks one of a surface atom's bonds (the etchant: H; the atom's end groups: Cl₂; the atom's bonds to the solid: 2; the atom that the radical attacks: the reacting one; the earlier steps: 1 × Cl₂; the kind of bond: one to the solid)", "what_changes": "the surface and its site, and where an atom has unlike bonds the one that breaks", "here": "Si₀.₅Ge₀.₅(100)-(2×1), with one Cl on each dimer atom; site 1; (*Ge)(*Si)SiCl₂; bond to *Si (a back bond)"}, {"series": "A radical breaks one of a surface atom's bonds (the etchant: H; the surface: Si₀.₅Ge₀.₅(100)-(2×1), with one Cl on each dimer atom; the site: 1; the atom's end groups at first: Cl; the atom that the radical attacks: the reacting one; the kind of bond: one to the solid; the earlier steps' gas: Cl₂)", "what_changes": "the number of earlier steps on that atom, and where an atom has unlike bonds the one that breaks", "here": "1, (*Ge)(*Si)SiCl₂, bond to *Si (a back bond)"}, {"series": "A radical breaks one of a surface atom's bonds (the etchant: H; the surface: Si₀.₅Ge₀.₅(100)-(2×1), with one X on each dimer atom; the site: atom 49, (*Ge)(*Si)SiX₂; the bond: to *Si (a back bond); the atom's end groups: X₂; the atom's bonds to the solid: 2; the atom that the radical attacks: the reacting one; the earlier steps: 1 × X₂)", "what_changes": "the halogen X", "here": "Cl"}], "method": {"slab": "The slab was cut from the bulk crystal, with 7 atomic layers and an H-capped back. The lowest 2 layers and their H are held. For this record DFT relaxed all but the 32 held atoms of the slab's 82 (Ge₂₈Si₂₈H₁₆Cl₁₀), in a periodic cell of 11.07 by 11.07 Å at 90° (1.22 nm²) that is 27.5 Å high.", "dft": "Plane-wave PAW DFT, with a cutoff of 510 eV (around which the plane waves fade out), a 2×2 mesh of k-points shifted from Γ by 0.5 and 0.5 of a step, Gaussian smearing of 0.01 eV and a dipole correction. Each gas is one molecule in a box, at the same cutoff. Structures were converged on r²SCAN+rVV10's own forces, to 0.03 eV/Å unless a doubt says otherwise, by our optimiser, in which a learned potential only chooses the next point. Each energy is then a single point with a search for lower electronic states, magnetic ones included. The values in HSE06-D3(BJ), rev-vdW-DF2 and RPBE are such single points on r²SCAN+rVV10's structures, and not those methods' own minima or saddles. RPBE has no dispersion term, so can put a state that dispersion binds, as it does a large adsorbed molecule, far too high.", "search": "Paths were searched with the potential PET-MAD (PET-MAD-S 1.6, learned from r²SCAN without spin), with D3(BJ) added. From 1 choice of reacting atoms it relaxed 80 poses with the bonds half made, tried to climb from 6 of them to saddles, and drove the bonds from 26 other starts, and found 0 paths. A path, or another reaction altogether, may exist. Beside those counts, a second search from 28 new starts, with another learned potential, offered DFT no further path. Paths that begin after some other reaction were refused. Products with no other broken bond were also sought from every side of the bond. In a further try DFT led the etchant to the bond along 5 open lines, which PET-MAD had helped to choose. On a line, one of the etchant's atoms was held near points 0.2 Å apart while the rest relaxed roughly, and was then let go. Saddles were sought freely from the humps of any line that ended as asked. Of 5 starts, 1 gave the step's new bonds with no other change, and 4 took the etchant to another atom or bond. On 1 line of the former, the saddle that was found led elsewhere. That gave no whole path that could be used.", "zero_point_terms": "They are harmonic, from the vibrations of 11 atoms at and around the reacting bonds, with all the others held.", "warnings": "The optimiser's points go through the program's interface for dynamics, which can warn of a trajectory's energy whenever the search jumps to an unrelated structure. A real change of electronic state at a given structure shows against its single point, and is then listed as a doubt."}, "known_errors": ["For five abstractions of H from silanes and germane by H or Br atoms in the gas, whose measured activation energies are 0.03 to 0.22 eV, r²SCAN+rVV10 and HSE06-D3(BJ) gave no barrier, and CCSD(T) on r²SCAN+rVV10's paths was 67% too low, so all missed our mark. The highest step of one atom's removal didn't predict the measured activation energies of eight whole etches of Si and SiO₂, and missed our mark. Three of those, all by halogens or their atoms, had a stage for which no path to a stable product was found, and the other five were off by 0.8 eV on average (about 80%).", "In a random 44 steps with a whole barrier, a harder search from another seed moved that by a mean 0.04 eV (3%), and lowered no highest saddle by over 0.05 eV, but in two it found only a barrier 0.3 or 0.5 eV (5 or 48%) higher. Of eight with a partial or stray path, it lowered one by 1.05 eV (75% of those barriers' mean). Of 11 with no barrier, it gave a saddle in one. ", "Energies are electronic ones, extrapolated to no smearing, with no zero-point, thermal or entropy terms and no spin–orbit coupling. They hold for this slab and coverage, and the slab's size wasn't varied for this case.", "A surface that earlier steps prepared may not be in its lowest form. ", "So the lack of a path doesn't show that this step is hard."], "doubts": ["Semilocal DFT spreads an unpaired electron too widely, which usually lowers a radical's barriers, and can remove them.", "The alloy is one random arrangement, with each layer half Ge and every dimer Si–Ge, whereas Ge gathers at a real face.", "Some of these results are doubtful; see the notes after them."], "reacting_bonds": {"mechanism_searched": "The radical binds to the reacting Si atom, and the bond parts. An attack on the bond's other atom is another step.", "where_the_product's_search_began": "directly", "bonds_to_form": ["Si49–H83"], "bonds_to_break": ["Si49–Si42"]}, "outcome": "No path for this step was found, so the barrier is unknown. The search ended thus: “The search with the potential found no path.” The product is the lowest that a separate search with the potential found, relaxed by DFT. That was the first search's, and a lower one was then found. One line along which DFT led the etchant did end with the step's bonds made and parted, though it gave no saddle that leads there. In r²SCAN+rVV10 its rough points rose by up to 0.13 eV, and its top lay at +0.07 eV from the reactants apart. So from that line's start the barrier is probably no higher than that rise.", "values": [{"quantity": "barrier", "definition": "No path was found.", "eV": null}, {"quantity": "reaction energy, with further reactions", "definition": "The energy of the surface after the step less that of the reactants apart. It's negative where the step releases energy. It isn't that of the equation as written, since other bonds have changed too (in the surface after the step, Ge41–Si49 and Ge52–Cl82 parted).", "eV": {"r²SCAN+rVV10": -1.91, "HSE06-D3(BJ)": -1.69, "rev-vdW-DF2": -2.18, "RPBE": -2.93}, "agreement": "The slab's 3 methods with dispersion agree on the sign, and span 0.49 eV, or 26% of r²SCAN+rVV10's value. RPBE, without dispersion, has the same sign as r²SCAN+rVV10.", "zero_point_term_to_add_eV": {"r²SCAN+rVV10": 0.2}}, {"quantity": "reaction energy to the lowest product found", "definition": "The same equation's energy, to the lowest product of a separate search over sites and conformers, which a learned potential proposed and DFT relaxed. No path to that product was calculated. This case's series take this value. Its route or site: directly. In it Si42 is bonded to Si37, Si34 and Ge50; Si49 is bonded to H83, Cl81, Cl73 and Ge41; H83 is bonded to Si49.", "eV": {"r²SCAN+rVV10": -2.15, "HSE06-D3(BJ)": -2.06, "rev-vdW-DF2": -2.05, "RPBE": -1.86}, "agreement": "The slab's 3 methods with dispersion agree on the sign, and span 0.10 eV, or 5% of r²SCAN+rVV10's value. RPBE, without dispersion, has the same sign as r²SCAN+rVV10."}], "states": {"about": "All of these are r²SCAN+rVV10's, unless a key names another method. An atom's number is its place in the cell, and a bonded neighbour is any atom within about 1.3 times the sum of the covalent radii, which at a saddle can be a mere contact. Energies count from the surface before the step, with any arriving gas far away. Stiff vibrations are the harmonic ones above 1300 cm⁻¹, of the atoms around the reacting bonds alone. Bader's charges are left out where their basins were doubtful, and on a slab with covalent bonds between like atoms, where their signs can mislead. Löwdin's are on another scale, and are too positive by the electrons that their orbitals miss, as their mean shows. Atoms' moments are Hirshfeld's. A slab's gap and edges are those of the whole thin slab at its k-points, surface states and underside included, so they aren't the material's own. Those points omit Γ, so they can overstate even the slab's gap, and serve only to compare states. The dipole is the whole cell's, and is positive where its positive end is on top.", "in_order": [{"state": "the surface before the step", "is": "a minimum", "lengths_Å": {"Si49–Si42": 2.34}, "bonded_neighbours_Å": {"Si42": "Si49 2.34, Si37 2.35, Si34 2.38, Ge50 2.41", "Si49": "Cl73 2.04, Cl81 2.06, Si42 2.34, Ge41 2.37"}, "loewdin_charges_e": {"Si42": -0.01, "Si49": 0.67, "mean of all atoms": 0.04}, "gap_eV": {"r²SCAN+rVV10": 1.39, "HSE06-D3(BJ)": 1.81}, "band_edges_from_the_vacuum_eV": {"r²SCAN+rVV10": {"highest_filled": -6.28, "lowest_empty": -4.89}, "HSE06-D3(BJ)": {"highest_filled": -6.56, "lowest_empty": -4.75}}, "dipole_e_Å": -0.89}, {"state": "the arriving gas", "is": "an atom of H", "bonded_neighbours_Å": {"H83": "none"}, "loewdin_charges_e": {"H83": 0.0, "mean of all atoms": 0.0}, "moments_muB": {"molecule": 1.0, "H83": 1.0}}, {"state": "the surface after the step", "is": "a minimum", "energy_eV": -1.91, "lengths_Å": {"Si49–H83": 1.47, "Si49–Si42": 5.24}, "stiff_vibrations_per_cm": [2278], "bonded_neighbours_Å": {"Si42": "Si37 2.36, Si34 2.39, Ge50 2.52", "Si49": "H83 1.47, Cl81 2.02, Cl82 2.03, Cl73 2.04", "H83": "Si49 1.47"}, "loewdin_charges_e": {"Si42": 0.06, "Si49": 1.06, "H83": -0.11, "mean of all atoms": 0.04}, "moments_muB": {"cell": 1.0, "Ge52": 0.45}, "gap_eV": {"r²SCAN+rVV10": 0.46, "HSE06-D3(BJ)": 0.78}, "band_edges_from_the_vacuum_eV": {"r²SCAN+rVV10": {"highest_filled": -6.17, "lowest_empty": -5.71}, "HSE06-D3(BJ)": {"highest_filled": -6.41, "lowest_empty": -5.64}}, "dipole_e_Å": -0.88, "other_bonds_since_the_reactants": "Si49–Cl82 formed, and Ge41–Si49 and Ge52–Cl82 parted"}]}, "structures": {"about": "Positions in Å of the reacting groups and the atoms that hold them, with the vacuum along +z. The minima and saddles are r²SCAN+rVV10's. The slab is periodic in its plane, so two bonded atoms may be printed a cell apart.", "the surface before the step": "Si34 5.55 8.34 12.61; Si37 8.29 5.42 12.47; Ge41 4.13 4.13 13.84; Si42 6.99 6.86 13.80; Si49 5.54 5.56 15.09; Ge50 8.81 7.74 15.12; Cl73 4.45 6.82 16.25; Cl81 6.54 4.41 16.47; Cl82 9.05 3.01 17.44", "the surface after the step": "Si34 5.52 8.28 12.62; Si37 8.22 5.50 12.38; Ge41 4.54 4.41 13.94; Si42 6.71 6.60 13.83; Si49 5.93 4.19 18.42; Ge50 8.64 7.62 15.09; Cl73 5.02 5.72 17.43; Cl81 4.90 3.74 20.11; Cl82 7.82 4.76 18.89; H83 5.99 3.01 17.54"}, "notes_on_the_results": {"doubts": ["The layer is crowded, with a Cl of the reacting atom 3.00 Å from another atom's, and the energies include that strain or its relief.", "The program warned of the lowest product in HSE06-D3(BJ) (dispersion reference change).", "By the surface after the step, Ge41–Si49 and Ge52–Cl82 parted too. The equation doesn't show that, and the energies include it."]}, "run_times": ["search for the lowest product with the learned potential PET-MAD and D3(BJ), 3 runs (82 to 83 atoms): 201 to 421 s each on 16 vCPUs (AMD EPYC).", "r²SCAN+rVV10 relaxation, with the learned potential PET-MAD choosing the steps, 11 runs (80 to 83 atoms): 36 to 660 s each on 16 vCPUs (AMD EPYC, AMD EPYC 9755, Intel Xeon).", "r²SCAN+rVV10 single point, with a search for lower electronic states, 11 runs (80 to 83 atoms): 71 to 612 s each on 16 vCPUs (AMD EPYC, Intel Xeon).", "r²SCAN+rVV10 relaxation of a molecule in the DFT code, with the learned potential PET-MAD choosing the steps, 2 runs (1 to 2 atoms): 10 to 36 s each on 8 vCPUs (AMD EPYC).", "r²SCAN+rVV10 single point of a molecule in the DFT code, with a search for lower electronic states, 2 runs (1 to 2 atoms): 13 to 39 s each on 8 vCPUs (AMD EPYC).", "relaxations with the learned potential PET-MAD and D3(BJ) (82 atoms): 105 s on 8 vCPUs (AMD EPYC).", "search for the step's paths with the learned potential PET-MAD and D3(BJ), 2 runs (83 atoms): 877 to 3,341 s each on 16 vCPUs (AMD EPYC).", "starts for a second search with the learned potential PET-MAD and D3(BJ), 2 runs (83 atoms): 202 to 262 s each on 8 vCPUs (AMD EPYC).", "searches for saddles and their ends with a learned potential, and not DFT, 2 runs (83 atoms): 39 to 74 s each on one shared H100.", "rev-vdW-DF2 single point of a molecule in the DFT code, with a search for lower electronic states (1 atoms): 11 s on 8 vCPUs (AMD EPYC).", "RPBE single point of a molecule in the DFT code, with a search for lower electronic states (1 atoms): 8 s on 8 vCPUs (AMD EPYC).", "HSE06-D3(BJ) single point of a molecule in the DFT code, with a search for lower electronic states (1 atoms): 8 s on 8 vCPUs (AMD EPYC).", "rev-vdW-DF2 single point, with a search for lower electronic states, 5 runs (82 to 83 atoms): 60 to 355 s each on 16 vCPUs (AMD EPYC, Intel Xeon).", "RPBE single point, with a search for lower electronic states, 5 runs (82 to 83 atoms): 40 to 260 s each on 16 vCPUs (AMD EPYC, Intel Xeon).", "HSE06-D3(BJ) single point, with a search for lower electronic states, 3 runs (82 to 83 atoms): 18 to 27 s each on one H200.", "HSE06-D3(BJ) single point, with a search for lower electronic states, 2 runs (83 atoms): 502 to 1,099 s each on 16 vCPUs (Intel Xeon).", "r²SCAN+rVV10 force constants by finite differences in the DFT code, 4 runs (82 to 83 atoms): 871 to 3,272 s each on 16 vCPUs (AMD EPYC 9755).", "r²SCAN+rVV10 force constants by finite differences in the DFT code (1 atoms): 29 s on 8 vCPUs (AMD EPYC).", "search for open lines to the bond with the learned potential PET-MAD and D3(BJ) (83 atoms): 381 s on 16 vCPUs (AMD EPYC).", "r²SCAN+rVV10 search for a direct attack in the DFT code, with the learned potential PET-MAD choosing the steps, 5 runs (83 atoms): 514 to 5,252 s each on 16 vCPUs (AMD EPYC, Intel Xeon).", "search for an intact product with the learned potential PET-MAD and D3(BJ) (83 atoms): 375 s on 16 vCPUs (AMD EPYC)."]}